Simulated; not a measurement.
{"formula": "Rb2UO2Cl4", "space_group": "C2/m", "property": "spin–orbit splittings at the band edges", "method": {"name": "r²SCAN with spin–orbit coupling", "program": "dft", "known_error": "In our tests on 11 semiconductors with no atom heavier than tellurium, r²SCAN's split-off energies were typically 5% under the measured ones (in Carrier and Wei, arXiv:cond-mat/0403409), while its gaps are usually too narrow, and its spin splittings have had only one test against measurement (Sakano et al., arXiv:1205.3005)."}, "notes": ["The bands, and so the gap, were made self-consistent with spin–orbit coupling, with no atom moved.", "The crystal has an inversion, which with time reversal keeps every level twofold, so no band's spins are split.", "Coordinates of k are in the reciprocal axes of the conventional cell.", "The remaining notes are on the crystal's structure and ground state.", "Where empty 5f levels set the gap, that in r²SCAN+rVV10 can be far narrower than a hybrid functional's, and we haven't tested it against measurement.", "With spin–orbit coupling a gap in r²SCAN+rVV10 is usually too narrow, so it needn't be nearer the real one than the gap without."], "structure": {"cell": {"a": 11.343, "b": 7.479, "c": 5.557, "beta": 100.81}, "sites": [["Rb", "4i", 0.3344, 0, 0.681], ["U", "2a", 0, 0, 0], ["O", "4i", 0.1239, 0, 0.2501], ["Cl", "8j", 0.1058, 0.2597, 0.7892]], "relaxed_in": "r²SCAN+rVV10", "starting_structure": "a calculated one, made by putting other elements into a structure from the Materials Project or the Crystallography Open Database and relaxing it with the learned potential PET-OMat"}, "values": {"r²SCAN_gap_without_the_coupling_eV": 2.48, "r²SCAN_gap_with_the_coupling_eV": 2.23, "valence_top_at": "near k = (0, 0.33, 0)", "conduction_bottom_at": "zone-boundary point k = (0.5, 0.5, 0)", "valence_spin_splitting_meV": 0, "valence_spin_splitting_coefficient_α_eV_Å": 0, "conduction_spin_splitting_meV": 0, "conduction_spin_splitting_coefficient_α_eV_Å": 0}, "ground_state": {"method": "r²SCAN+rVV10", "program": "dft", "energy_above_hull_meV_per_atom": 0, "magnetic_order": "none"}, "notes_on_the_results": {"notes": ["Without the coupling, neither edge is a threefold level that lies clear of the other bands, so no split-off energy is given."]}, "run_times": {"this_property": ["r²SCAN single point, 2 runs (9 atoms): 12 s (48 k-points) and 18 s (192 k-points) on 4 vCPUs (Intel Xeon).", "r²SCAN single point with band energies, 2 runs (9 atoms, 48 k-points): 14 s (bands at 28 k-points) and 19 s (bands at 85 k-points) on 4 vCPUs (Intel Xeon).", "r²SCAN+SOC single point with band energies (9 atoms, 48 k-points, with a search for the band edges over many further k-points): 5 s on 16 vCPUs (AMD EPYC).", "Together these used 5.5 vCPU-minutes."]}}